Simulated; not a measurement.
{"formula": "Y2BiO2", "space_group": "I4/mmm", "property": "phonon-limited electrical resistivity", "method": {"name": "An attempt at harmonic phonons and their coupling to the electrons by linear response in r²SCAN, without spin–orbit coupling, and then at the Boltzmann equation, whose result our own script scales to the converged plasma energy", "program": "dft", "known_error": "In our tests, several metals that have been made had an imaginary phonon in PBEsol, and of the 48 that didn't, three had one in r²SCAN."}, "notes": ["The DFT code relaxed the crystal again in r²SCAN, where its volume is the same. Linear response gave its harmonic phonons and their coupling to the electrons, on a mesh that stands for a supercell 12 Å wide. The electrons' smearing of 0.4 eV, with which the phonons were calculated, can hide a weak charge-density wave. For the sums over the Fermi surface, the phonons and their coupling were interpolated onto a much denser mesh.", "Spin–orbit coupling is left out, which may matter with Bi."], "caution": "Some of these results are doubtful; see the notes after them.", "structure": {"cell": {"a": 3.869, "c": 13.491}, "sites": [["Y", "4e", 0, 0, 0.3314], ["Bi", "2a", 0, 0, 0], ["O", "4d", 0, 0.5, 0.25]], "relaxed_in": "r²SCAN", "starting_structure": "a calculated one from the Materials Project"}, "values": {"resistivity_300K_microohm_cm": null}, "ground_state": {"method": "r²SCAN", "program": "dft", "energy_above_hull_meV_per_atom": 0, "magnetic_order": "none"}, "notes_on_the_results": {"notes": ["No value is given. In r²SCAN it has an imaginary harmonic phonon, of 2.4i meV at q = (0.2, 0.2, 0) in the reciprocal axes of the cell that is given. The crystal may distort, or be held by its atoms' own motion, or the functional may be wrong. A mode this small can also come from too few k-points. In that phonon, Bi has 89% of the atoms' mean square displacement. That displacement is 100% in the plane of a and b. Of the mean square motion between Bi and its nearest neighbours (O, Y and Bi), 29% is along the bonds and the rest across them. There were 2 runs, in which the phonons' mesh, the k-points and the Fermi surface's mesh stood for supercells of the following widths. At 12, 35 and 85 Å, some phonons came out imaginary between the calculated wavevectors, and λ was 0.52. At 13, 27 and 108 Å, a calculated phonon was imaginary, at 2.4i meV. The last run that gave numbers is the one at 12, 35 and 85 Å.", "The run's numbers follow all the same. They may be far off.", "By the Boltzmann equation, phonons give a perfect crystal 38.6 μΩ cm at 300 K, as the inverse of its mean conductivity. It is 25.8 in the plane of a and b, and 8363 along c.", "Carriers, in r²SCAN: a plasma energy of 4.80 eV, 0.12 states per eV per atom at the Fermi level, and a root mean square speed of 1.23 × 10⁶ m/s. The plasma energy is a root mean square over directions. It is 5.88 in the plane of a and b, and 0.270 along c.", "Scattering: λ = 0.52, and λ_tr = 0.77 with each collision counted by how much it turns the current. Half of λ_tr comes from phonons under 4.8 meV. The lifetime, by Drude's formula, is 5.49 fs.", "In μΩ cm, the resistivity is 1207 λ_tr over the square of the plasma energy in eV, times 0.99 for how fully 300 K excites the phonons, and times 0.96 for the rest: the current favours the states that scatter least, and the bands change within kT of the Fermi level. With only the temperature and the phonons' excitation changed, as in Ziman's formula, it rises by 0.337% per K at 300 K, and falls to 9.4 μΩ cm at 77 K, where that formula errs high. Half of the resistivity at 77 K comes from phonons under 4.8 meV.", "The mean free path, weighted by the current, is 7.05 nm. A square wire 8 nm wide along a, the best of three directions at right angles, would have 31.2 μΩ cm, if its walls scatter every electron diffusely. Wires in other directions may differ: in our two tests on cubic metals, they gave up to 7% more in NiAl, and about twice as much in ReO₃.", "By Drude's formula, the resistivity is scaled from the plasma energy on the Fermi surface's mesh to the converged one. The mean free path isn't scaled, and its change with the mesh isn't given. With an eighth of the points on the mesh for the Fermi surface, the resistivity comes out 2% higher, and changes by up to 3% along single directions, and the wire's differs by 11%. The full mesh's density of states is within 3% of the converged one. These numbers are from the run at 12, 35 and 85 Å. The phonons were calculated directly at none of the wavevectors that would double the primitive cell, so an instability there could be missed. The usual correction of the interpolated phonons, from the Fermi surface's mesh, couldn't be had, so they are interpolated plainly, which can put λ a fifth or more off."]}, "run_times": {"this_property": ["r²SCAN single point, 2 runs (5 atoms): 4 s (100 k-points) and 8 s (972 k-points) on 4 vCPUs (AMD EPYC).", "r²SCAN relaxation (5 atoms, 400 k-points, 2 steps): 9 s on 4 vCPUs (AMD EPYC).", "r²SCAN DFPT electron–phonon coupling with its ground state, Boltzmann resistivity and Eliashberg equations (5 atoms, 9×9×9 k-mesh, 3×3×3 q-mesh, 22×22×22 fine k- and q-mesh): 21 min on 60 vCPUs (Intel Xeon).", "r²SCAN DFPT electron–phonon coupling with its ground state, Boltzmann resistivity and Eliashberg equations, stopped early after an imaginary phonon (5 atoms, 200 k-points, 25-point q-mesh): 12 min on 16 vCPUs (AMD EPYC).", "Together these used 24 vCPU-hours."]}}